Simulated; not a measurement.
{"formula": "In2Te2S", "space_group": "Imm2", "property": "Seebeck coefficient against doping and temperature", "of": {"carriers": "electrons"}, "method": {"name": "Boltzmann equation at a constant relaxation time, on HSE06's bands with spin–orbit coupling, as our own script fitted them to its levels and r²SCAN's", "program": "The DFT code and BoltzTraP2 26.3.1"}, "notes": ["BoltzTraP2 interpolated the bands from 275 k-points that symmetry leaves distinct, and misses further points near the edges by about 1 meV.", "Each mass is that of one parabolic band with as many electrons and the same conductivity or Seebeck coefficient.", "The values without an axis are for grains of all orientations side by side.", "While one sign of carrier conducts, the coefficient depends on how the relaxation time changes with energy, and not on its length. The second set of values has scattering in proportion to the density of states, which in doped crystals missed measurements by more, nearly always falling short, and sometimes had the wrong sign.", "Doping only moves the Fermi level in the static crystal's bands, which is crude at 10²¹ per cm³. Phonon drag and polarons are left out, and whether the crystal can be so doped or so heated isn't calculated.", "The remaining notes are on the crystal's structure and ground state.", "The gap in r²SCAN+rVV10 is typically 20 to 30% too narrow, by our tests.", "With spin–orbit coupling a gap in r²SCAN+rVV10 is usually too narrow, so it needn't be nearer the real one than the gap without."], "caution": "Some of these results are doubtful; see the notes after them.", "structure": {"cell": {"a": 4.362, "b": 12.73, "c": 5.889}, "sites": [["In", "4d", 0, 0.1507, 0], ["Te", "4d", 0, 0.3532, 0.1906], ["S", "2a", 0, 0, 0.2505]], "relaxed_in": "r²SCAN+rVV10", "starting_structure": "a calculated one, made by putting other elements into a structure from the Materials Project or the Crystallography Open Database and relaxing it with the learned potential PET-OMat"}, "values": {"net_doping_per_cm3": [1e+18, 1e+19, 1e+20, 1e+21], "seebeck_coefficient_microvolt_per_K": {"300 K": [-263, -100, -79, null], "600 K": [-377, -204, -143, null], "900 K": [-500, -318, -201, null]}, "seebeck_coefficient_with_scattering_by_density_of_states_microvolt_per_K": {"300 K": [-218, -60, 45, null], "600 K": [-298, -114, 20, null], "900 K": [-364, -173, -22, null]}, "seebeck_coefficient_by_axis_microvolt_per_K": {"a": {"300 K": [-267, -101, -61, null], "600 K": [-373, -196, -120, null], "900 K": [-481, -297, -180, null]}, "b": {"300 K": [-263, -100, -101, null], "600 K": [-391, -225, -170, null], "900 K": [-532, -351, -224, null]}, "c": {"300 K": [-258, -97, -58, null], "600 K": [-363, -187, -119, null], "900 K": [-472, -289, -177, null]}}, "conductivity_over_relaxation_time_1e18_per_ohm_m_s": {"300 K": [0.16, 1.5, 10, null], "600 K": [0.14, 1.4, 9.9, null], "900 K": [0.12, 1.1, 9.1, null]}, "conductivity_over_relaxation_time_by_axis_1e18_per_ohm_m_s": {"a": {"300 K": [0.16, 1.6, 9.8, null], "600 K": [0.15, 1.4, 9.0, null], "900 K": [0.11, 1.1, 8.0, null]}, "b": {"300 K": [0.17, 1.6, 14, null], "600 K": [0.16, 1.5, 14, null], "900 K": [0.15, 1.4, 13, null]}, "c": {"300 K": [0.14, 1.3, 7.0, null], "600 K": [0.12, 1.1, 6.7, null], "900 K": [0.091, 0.85, 6.0, null]}}, "undoped_seebeck_coefficient_microvolt_per_K": {"900 K": -540}, "undoped_seebeck_coefficient_with_scattering_by_density_of_states_microvolt_per_K": {"900 K": -872}, "undoped_seebeck_coefficient_by_axis_microvolt_per_K": {"a": {"900 K": -707}, "b": {"900 K": -413}, "c": {"900 K": -572}}, "undoped_conductivity_over_relaxation_time_1e18_per_ohm_m_s": {"900 K": 0.00015}, "undoped_conductivity_over_relaxation_time_by_axis_1e18_per_ohm_m_s": {"a": {"900 K": 0.00013}, "b": {"900 K": 0.0002}, "c": {"900 K": 0.00011}}, "undoped_carriers_of_each_sign_per_cm3": {"900 K": 980000000000000.0}, "fermi_level_above_the_conduction_band_bottom_eV": {"300 K": [-0.01, 0.09, 0.29, null], "600 K": [-0.09, 0.06, 0.26, null], "900 K": [-0.21, -0.02, 0.21, null]}, "conductivity_mass_in_electron_masses": {"300 K": [0.18, 0.18, 0.27, null], "600 K": [0.2, 0.21, 0.29, null], "900 K": [0.24, 0.25, 0.31, null]}, "seebeck_mass_in_electron_masses": {"300 K": [0.16, 0.17, 0.59, null], "600 K": [0.2, 0.23, 0.62, null], "900 K": [0.35, 0.39, 0.7, null]}, "highest_power_factor_over_relaxation_time_1e10_W_per_m_K2_s": {"300 K": 11, "600 K": 35, "900 K": 65}, "doping_at_that_power_factor_per_cm3": {"300 K": 3e+20, "600 K": 5e+20, "900 K": 7e+20}, "seebeck_coefficient_at_that_power_factor_microvolt_per_K": {"300 K": -64, "600 K": -91, "900 K": -115}, "with_a_coefficient_of_at_least_100_microvolt_per_K": {"highest_power_factor_over_relaxation_time_1e10_W_per_m_K2_s": {"300 K": 1.6, "600 K": 35}, "doping_at_that_power_factor_per_cm3": {"300 K": 6e+18, "600 K": 4e+20}, "seebeck_coefficient_at_that_power_factor_microvolt_per_K": {"300 K": -128, "600 K": -100}}, "gap_of_these_bands_eV": 1.63}, "ground_state": {"method": "r²SCAN+rVV10", "program": "dft", "energy_above_hull_meV_per_atom": 45, "magnetic_order": "none"}, "notes_on_the_results": {"notes": ["The bands are r²SCAN's, corrected by a fit to HSE06's own levels at 51 k-points. Near the edges the fit misses a point that is left out of it by about 3 meV, on average.", "The bands have a gap of 1.63 eV, against a gap of 1.32 eV in r²SCAN with spin–orbit coupling.", "Within 0.3 eV of their bottom, the conduction bands have minima at Γ (one valley) and at the zone-boundary point k = (0, 1, 0) (one valley, 0.26 eV higher). Here k is in the reciprocal axes of the conventional cell. Valleys with a barrier of under 15 meV between them count as one.", "The undoped values hang on the gap, and the coefficient above all on the assumption that electrons and holes have the same relaxation time. At 900 K they hold only for a perfect crystal, since a real one's defects can outnumber so few carriers. At 900 K the coefficient can be tens of μV/K off, since the sums count no state over 18 kT from the Fermi level. At 300 and 600 K the gap is too wide for the sums to give them.", "A null Seebeck coefficient at one doping is where the Fermi level would lie over 0.5 eV beyond the gap, which wasn't calculated.", "The highest power factor is sought among the dopings of 10¹⁷ to 10²¹ per cm³ that give the coefficient the carriers' own sign, and leave the Fermi level within 0.5 eV of the gap. At 300 and 600 K its coefficient is under 100 μV/K in size, so the carriers' own conduction of heat would leave a poor thermoelectric."], "on_the_method": {"known_error": "In our only tests with gaps over 1 eV in r²SCAN, on three oxides and TiCoSb, whose gaps reach 2.2 eV, it fell short of all 14 measured coefficients, typically by a third."}}, "run_times": {"this_property": ["r²SCAN single point, 2 runs (5 atoms): 10 s (240 k-points) and 12 s (64 k-points) on 4 vCPUs (AMD EPYC).", "r²SCAN single point with band energies, 2 runs (5 atoms, 64 k-points): 9 s (bands at 22 k-points) and 14 s (bands at 78 k-points) on 4 vCPUs (AMD EPYC).", "r²SCAN+SOC single point with band energies, 3 runs (5 atoms, 64 k-points): from 17 s (bands at 48 k-points) to 29 s (bands at 158 k-points) on 16 vCPUs (AMD EPYC), summing to 71 s.", "r²SCAN+SOC single point with band energies, 4 runs (5 atoms, 64 k-points): from 19 s (bands at 8 k-points) to 28 s (bands at 15 k-points) on 4 vCPUs (AMD EPYC), summing to 91 s.", "Gaussian-process model of a hybrid's correction to the bands, 3 runs: 2 to 3 s each on 4 vCPUs (AMD EPYC), summing to 7 s.", "HSE06+SOC single point with band energies, 2 runs (5 atoms, 48 k-points, light settings): 2.2 min (bands at 16 k-points) and 2.5 min (bands at 20 k-points) on 16 vCPUs (AMD EPYC).", "BoltzTraP2, band interpolation and Boltzmann transport (5 atoms, 10 bands, 275 irreducible k-points): 19 s on 4 vCPUs (AMD EPYC).", "BoltzTraP2, band interpolation and search for valleys (5 atoms, 10 bands, 275 irreducible k-points): 15 s on 4 vCPUs (AMD EPYC).", "Together these used 1.8 vCPU-hours."]}}